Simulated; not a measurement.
{"formula": "SrAu(SeO3)2", "space_group": "C2/c", "property": "relaxed structure and formation energy", "method": {"name": "r²SCAN", "program": "dft", "known_error": "On oxides and halides in our tests, it missed measured formation enthalpies by 0.07 eV per atom and volumes by 1% on average. Its competing phases and elements may have used any of our builds. Put on one zero, their energies agreed within 0.13 meV per atom in nine of ten, but about one magnetic run in fifty ended in another state."}, "notes": ["A learned potential took the relaxation's first steps, and DFT finished it. No distortion of lower symmetry was looked for, except any that an order of spins or orbitals brings, so the crystal may be unstable against one.", "The values with spin–orbit coupling rest on a further run, with no atom moved and the spins started along c. All the others leave it out.", "The hull is built from a list of measured and predicted phases of these elements, in the same method. Most of those were relaxed by a learned potential and then loosely by DFT, which in a few left the potential's cell as it was.", "In our tests the cohesive energies of 22 transition metals missed by 0.4 eV per atom on average, and a compound carries its elements' errors in proportion.", "A label such as O1 counts that element's sites, in the structure's order.", "The formation energy is relative to fcc Sr (ferromagnetic in r²SCAN, unlike the real metal; the moments lower that metal by about 8 meV per Sr atom), fcc Au, trigonal Se and O₂ molecules.", "Our list of phases has no other structure of this formula, so none was compared.", "Its gap is called direct or indirect in the zone of the magnetic cell, which is twice as large as the crystal's primitive cell and folds its bands.", "r²SCAN can choose the wrong magnetic order, or give one to a crystal that really has none."], "caution": "Some of these results are doubtful; see the notes after them.", "values": {"formation_energy_eV_per_atom": -1.236, "energy_above_hull_meV_per_atom": 89, "cohesive_energy_eV_per_atom": 3.97, "band_gap_eV": 1.06, "gap_is_direct": false, "least_direct_gap_eV": 1.1, "density_g_per_cm3": 5.39, "volume_Å3_per_atom": 16.59, "magnetic_order": "antiferromagnetic", "kind_of_order_is_decided_in_this_method": true, "net_moment_μB_per_formula_unit": 0.0, "formation_energy_with_spin_orbit_eV_per_atom": -1.234, "band_gap_with_spin_orbit_eV": 1.03, "dimensions_of_bonding": 3, "is_polar": false, "nearest_neighbours_Å": {"Se–O": 1.67, "Au–O": 2.14, "Sr–O": 2.6}, "neighbours": {"Sr": "8 O (4 at 2.60, 2 at 2.66 and 2 at 2.76 Å)", "Au": "4 O (2 at 2.14 and 2 at 2.18 Å) [AuO₄ square, angles 82 to 98°]", "Se": "3 O (1 at 1.67, 1 at 1.73 and 1 at 1.74 Å) [SeO₃ trigonal pyramid]", "O1": "1 Se at 1.73 Å, 1 Au at 2.14 Å (Se–O–Au 115°) and 1 Sr at 2.60 Å", "O2": "1 Se at 1.74 Å, 1 Au at 2.18 Å (Se–O–Au 113°) and 1 Sr at 2.76 Å", "O3": "1 Se at 1.67 Å and 2 Sr at 2.60 and 2.66 Å"}, "shortest_distances_of_other_pairs_Å": {"Sr–Au": 3.91}, "lowest_mixture_of_other_formulas": [{"formula": "SrSeO4", "space_group": "P2_1/c", "share_of_atoms": 0.6, "formation_energy_eV_per_atom": -1.856, "structure_is_from": "the Materials Project"}, {"formula": "SeO2", "space_group": "P4_2/mbc", "share_of_atoms": 0.3, "formation_energy_eV_per_atom": -0.705, "structure_is_from": "the Materials Project"}, {"formula": "Au", "share_of_atoms": 0.1}], "energy_above_that_mixture_meV_per_atom": 89}, "structure": {"cell": {"a": 7.992, "b": 5.337, "c": 15.568, "beta": 92.09}, "sites": [["Sr", "4e", 0, 0.0622, 0.25], ["Au", "4a", 0, 0, 0], ["Se", "8f", 0.1328, 0.4995, 0.1033], ["O", "8f", 0.0304, 0.2178, 0.6146], ["O", "8f", 0.0376, 0.2981, 0.4071], ["O", "8f", 0.1941, 0.4411, 0.2049]], "relaxed_in": "r²SCAN", "before_relaxation": {"source": "a calculated one from the Open Quantum Materials Database", "space_group": "C2/c", "cell": {"a": 7.969, "b": 5.354, "c": 15.25, "beta": 90.97}, "sites": [["Sr", "4e", 0, 0.0674, 0.25], ["Au", "4a", 0, 0, 0], ["Se", "8f", 0.138, 0.4984, 0.102], ["O", "8f", 0.0342, 0.2169, 0.6167], ["O", "8f", 0.0398, 0.3024, 0.4069], ["O", "8f", 0.2014, 0.4321, 0.2056]]}}, "notes_on_the_results": {"notes": ["Through its 8 O, Sr shares edges with 2 Au and 2 Se, and corners with 4 Sr and 4 Se. Through its 4 O, Au shares edges with 2 Sr, and corners with 4 Se. Through its 3 O, Se shares an edge with 1 Sr, and corners with 2 Sr and 2 Au.", "Without a U, the gap in r²SCAN of a compound with moments on an open d shell can be several times too narrow."]}, "run_times": {"relaxation_and_ground_state": ["The learned potential PET-MAD, first guess at the structure, which DFT may not use (20 atoms): 10 s on 4 vCPUs (AMD EPYC).", "r²SCAN single point, 2 runs (20 atoms): 12 s (42 k-points, light settings) and 20 s (30 k-points, spin-polarised) on 4 vCPUs (AMD EPYC).", "r²SCAN single point, 18 runs (spin-polarised): from 6 s (20 atoms, 42 k-points, light settings) to 98 s (80 atoms, 32 k-points) on 16 vCPUs (AMD EPYC), summing to 6.3 min.", "r²SCAN relaxation, 3 runs (spin-polarised, 7 steps): from 25 s (20 atoms, 60 k-points) to 87 s (80 atoms, 9 k-points) on 16 vCPUs (AMD EPYC), summing to 2.4 min.", "r²SCAN single point with band energies, 3 runs (40 atoms, spin-polarised): from 23 s (12 k-points, bands at 13 k-points) to 98 s (64 k-points, bands at 73 k-points) on 16 vCPUs (AMD EPYC), summing to 3.5 min.", "r²SCAN+SOC single point with band energies (40 atoms, 12 k-points, bands at 13 k-points): 77 s on 16 vCPUs (AMD EPYC).", "Together these used 3.7 vCPU-hours."]}}